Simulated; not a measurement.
{"formula": "Mn3CoNi12", "space_group": "P4/mmm", "property": "relaxed structure and formation energy", "method": {"name": "r²SCAN", "program": "dft", "known_error": "On magnetic metals in our tests, it missed measured formation enthalpies by 0.08 eV per atom and volumes by 2% on average. Its competing phases and elements may have used any of our builds. Put on one zero, their energies agreed within 0.13 meV per atom in nine of ten, but about one magnetic run in fifty ended in another state."}, "notes": ["A learned potential took the relaxation's first steps, and DFT finished it. No distortion of lower symmetry was looked for, except any that an order of spins or orbitals brings, so the crystal may be unstable against one.", "The hull is built from a list of measured and predicted phases of these elements, in the same method. Most of those were relaxed by a learned potential and then loosely by DFT, which in a few left the potential's cell as it was.", "In our tests the cohesive energies of 22 transition metals missed by 0.4 eV per atom on average, and a compound carries its elements' errors in proportion.", "The states at the Fermi level are averaged over about 0.1 eV.", "A label such as Mn1 counts that element's sites, in the structure's order.", "Our list of phases has no other structure of this formula, so none was compared.", "r²SCAN puts the magnetic metals Cr, Fe and Co too low in energy beside many of their compounds, so one that has been made can seem unstable, most of all where that element is among its competing phases. In our tests, the formation energies of CoSb, Co₂P, Zr₂Co, HfCo₂, FeGe, FeSi and Cr₃Si lay about 0.1 to 0.2 eV per atom above measured ones, but those of Pt's alloys with Cr or Fe (CrPt₃, FePt, FePt₃ and Fe₃Pt) lay about as far below.", "r²SCAN can give a metal moments that are too large, or that the real one lacks, and can choose the wrong order."], "structure": {"cell": {"a": 3.534, "c": 14.146}, "sites": [["Mn", "1a", 0, 0, 0], ["Mn", "2g", 0, 0, 0.2509], ["Co", "1b", 0, 0, 0.5], ["Ni", "1c", 0.5, 0.5, 0], ["Ni", "1d", 0.5, 0.5, 0.5], ["Ni", "2h", 0.5, 0.5, 0.2531], ["Ni", "4i", 0, 0.5, 0.126], ["Ni", "4i", 0, 0.5, 0.3797]], "relaxed_in": "r²SCAN", "before_relaxation": {"source": "a calculated one from the Alexandria database", "space_group": "P4/mmm", "cell": {"a": 3.55, "c": 14.303}, "sites": [["Mn", "1a", 0, 0, 0], ["Mn", "2g", 0, 0, 0.2505], ["Co", "1b", 0, 0, 0.5], ["Ni", "1c", 0.5, 0.5, 0], ["Ni", "1d", 0.5, 0.5, 0.5], ["Ni", "2h", 0.5, 0.5, 0.2525], ["Ni", "4i", 0, 0.5, 0.1258], ["Ni", "4i", 0, 0.5, 0.379]]}}, "values": {"formation_energy_eV_per_atom": -0.154, "energy_above_hull_meV_per_atom": 2, "cohesive_energy_eV_per_atom": 4.54, "band_gap_eV": 0.0, "states_at_fermi_level_per_eV_per_atom": 0.63, "unenhanced_sommerfeld_coefficient_mJ_per_K2_per_mol_of_atoms": 1.48, "density_g_per_cm3": 8.72, "volume_Å3_per_atom": 11.04, "magnetic_order": "ferromagnetic", "kind_of_order_is_decided_in_this_method": true, "net_moment_μB_per_formula_unit": 21.12, "dimensions_of_bonding": 3, "is_polar": false, "nearest_neighbours_Å": {"Co–Ni": 2.45, "Ni–Ni": 2.45, "Mn–Ni": 2.5}, "neighbours": {"Mn1 and Mn2": "12 Ni at 2.50 to 2.54 Å [cuboctahedron]", "Co": "12 Ni (8 at 2.45 and 4 at 2.50 Å) [cuboctahedron]", "Ni1, Ni3 and Ni4": "4 Mn at 2.50 to 2.51 Å and 8 Ni at 2.50 to 2.52 Å [cuboctahedron]", "Ni2": "8 Ni at 2.45 Å and 4 Co at 2.50 Å [cuboctahedron]", "Ni5": "2 Co at 2.45 Å, 8 Ni (2 at 2.45, 4 at 2.50 and 2 at 2.52 Å) and 2 Mn at 2.54 Å [cuboctahedron]"}, "shortest_distances_of_other_pairs_Å": {"Mn–Co": 3.52, "Mn–Mn": 3.53, "Co–Co": 3.53}, "lowest_mixture_of_other_formulas": [{"formula": "MnNi3", "space_group": "Pm-3m", "share_of_atoms": 0.75, "formation_energy_eV_per_atom": -0.203, "structure_is_from": "the Materials Project"}, {"formula": "CoNi8", "space_group": "I4/mmm", "share_of_atoms": 0.161, "formation_energy_eV_per_atom": -0.007, "structure_is_from": "Alexandria"}, {"formula": "CoNi", "space_group": "Pmma", "share_of_atoms": 0.089, "formation_energy_eV_per_atom": -0.024, "structure_is_from": "our own calculations"}], "energy_above_that_mixture_meV_per_atom": 2}, "notes_on_the_results": {"notes": ["The formation energy is relative to antiferromagnetic δ-Mn (lower in r²SCAN than its usual form), ferromagnetic fcc Co (lower in r²SCAN than its usual form) and ferromagnetic fcc Ni.", "The relaxed crystal is itself among the listed phases, one from Alexandria."]}, "run_times": {"relaxation_and_ground_state": ["The learned potential PET-OMat, first guess at the structure, which DFT may not use (16 atoms): 7 s on 4 vCPUs (Intel Xeon).", "r²SCAN single point, 7 runs (16 atoms, spin-polarised): from 27 s (50 k-points) to 3.0 min (256 k-points, light settings) on 4 vCPUs (Intel Xeon), summing to 10 min.", "r²SCAN single point, 11 runs (spin-polarised): from 22 s to 89 s (both of those: 32 atoms, 128 k-points, light settings) on 16 vCPUs, summing to 8.2 min.", "r²SCAN relaxation, 3 runs (16 atoms, spin-polarised): from 21 s (256 k-points, 5 steps) to 58 s (1,176 k-points, 4 steps) on 16 vCPUs (AMD EPYC), summing to 2.3 min.", "r²SCAN single point with band energies (16 atoms, 1,176 k-points, bands at 141 k-points, spin-polarised): 52 s on 16 vCPUs (AMD EPYC).", "Together these used 3.7 vCPU-hours."]}}